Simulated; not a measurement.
{"formula": "Ca3Al2As4", "space_group": "Pnnm", "property": "elastic stiffness", "method": {"name": "r²SCAN, from the stresses under strains of about 1% with the atoms relaxed, at 0 K", "program": "dft", "known_error": "In our tests of r²SCAN on semiconductors and insulators without moments, the bulk modulus was typically 6% from the measured one (167 crystals), and the shear modulus 4%, mostly too high (57)."}, "notes": ["The constants are the independent ones, in Voigt's notation, with x along a and y in the plane of a and b.", "The first three moduli are a polycrystal's, as Hill's means of Reuss's and Voigt's bounds, and they give the sound speeds and the Debye temperature. The hydrostatic bulk modulus is a single crystal's, in the limit of zero pressure. The minimum conductivity is Cahill's estimate of what vibrations alone would carry in the same solid fully disordered, at high temperature, and isn't the crystal's.", "An elastically stable crystal can still have unstable vibrations.", "The remaining notes are on the crystal's structure and ground state.", "The gap in r²SCAN is typically 20 to 30% too narrow, by our tests."], "values": {"bulk_modulus_GPa": 51.0, "shear_modulus_GPa": 33.9, "young_modulus_GPa": 83.3, "poisson_ratio": 0.23, "elastically_stable": true, "elastic_constants_GPa": {"C11": 52.5, "C12": 35.8, "C13": 31.9, "C22": 113, "C23": 34.7, "C33": 125, "C44": 50.7, "C55": 40.2, "C66": 29.4}, "density_g_per_cm3": 3.63, "hydrostatic_bulk_modulus_GPa": 46.9, "bulk_modulus_bounds_GPa": [46.9, 55.1], "shear_modulus_bounds_GPa": [31.2, 36.6], "universal_anisotropy_index": 1.0, "bulk_over_shear_modulus": 1.5, "young_moduli_along_x_y_z_GPa": [37.4, 87.1, 104], "linear_compressibilities_along_x_y_z_per_TPa": [14.9, 3.1, 3.32], "longitudinal_sound_speed_km_per_s": 5.15, "transverse_sound_speed_km_per_s": 3.06, "mean_sound_speed_km_per_s": 3.39, "debye_temperature_K": 349, "minimum_lattice_thermal_conductivity_W_per_m_K": 0.75}, "measured": ["Measured on Ca3Al2As4 (C2/c): density 3.71 g/cm³ (X-ray density, X-ray diffraction)."], "structure": {"cell": {"a": 6.719, "b": 15.662, "c": 4.123}, "sites": [["Ca", "2a", 0, 0, 0], ["Ca", "4g", 0.2898, 0.1995, 0], ["Al", "4g", 0.1247, 0.4177, 0], ["As", "4g", 0.2387, 0.5679, 0], ["As", "4g", 0.2556, 0.8376, 0]], "relaxed_in": "r²SCAN", "starting_structure": "a calculated one from the Alexandria database"}, "ground_state": {"method": "r²SCAN", "program": "dft", "energy_above_hull_meV_per_atom": 0, "magnetic_order": "none"}, "run_times": {"this_property": ["r²SCAN relaxation in a fixed cell for the elastic constants, 7 runs (18 atoms, 48 k-points): from 9 s (3 steps) to 26 s (4 steps) on 16 vCPUs, summing to 2.2 min."]}}